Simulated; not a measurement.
{"formula": "BaSr2Ag2Sn2", "space_group": "R-3m", "property": "electric field gradients and quadrupole couplings", "method": {"name": "r²SCAN", "program": "dft", "known_error": "In our tests on 74 crystals, 83 quadrupole couplings of various elements lay typically 10% from the measured ones, and within 25% four times in five, though small ones can be far off."}, "notes": ["The gradients are for atoms at rest. Vzz is the tensor's principal value of largest size. A coupling is the size of eQVzz/h, for the isotope's tabulated quadrupole moment Q (Stone, IAEA, INDC(NDS)-0833, 2021).", "Spin–orbit coupling is left out, which can move the gradients at and beside Sn. In our tests it moved some heavy elements' by next to nothing, and Bi's in Bi₂Se₃ by over half."], "caution": "Some of these results are doubtful; see the notes after them.", "structure": {"cell": {"a": 5.058, "c": 30.967}, "sites": [["Ba", "3a", 0, 0, 0], ["Sr", "6c", 0, 0, 0.1268], ["Ag", "6c", 0, 0, 0.408], ["Sn", "6c", 0, 0, 0.254]], "relaxed_in": "r²SCAN", "starting_structure": "a calculated one from the Alexandria database"}, "values": {"sites": {"Ba": {"Vzz_1e21_V_per_m2": -0.16, "asymmetry": 0.0, "Vzz_axis": "along c (towards a neighbouring Sr)", "isotope": "137Ba", "quadrupole_coupling_size_MHz": 0.899, "highest_NQR_line_MHz": 0.449}, "Sr": {"Vzz_1e21_V_per_m2": 3.02, "asymmetry": 0.0, "isotope": "87Sr", "quadrupole_coupling_size_MHz": 22.3, "highest_NQR_line_MHz": 3.72}, "Ag": {"Vzz_1e21_V_per_m2": 15.7, "asymmetry": 0.0}, "Sn": {"Vzz_1e21_V_per_m2": 0.13, "asymmetry": 0.0}}}, "ground_state": {"method": "r²SCAN", "program": "dft", "energy_above_hull_meV_per_atom": 45, "magnetic_order": "none"}, "notes_on_the_results": {"notes": ["At Sr, Ag and Sn, a coarser mesh of k-points may change the gradient by up to a quarter, or by 0.04 × 10²¹ V/m² where it is small.", "The remaining notes are on the crystal's structure and ground state.", "The ground state's bands, in r²SCAN, touch or overlap only slightly, and that functional can close a real gap."]}, "run_times": {"this_property": ["r²SCAN single point with electric field gradients, 2 runs (7 atoms): 13 s (1,024 k-points) and 19 s (2,048 k-points) on 16 vCPUs (AMD EPYC)."]}}